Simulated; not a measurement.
{"formula": "HfGeS4", "space_group": "Cmc2_1", "property": "spin–orbit splittings at the band edges", "method": {"name": "r²SCAN with spin–orbit coupling", "program": "dft", "known_error": "In our tests on 11 semiconductors with no atom heavier than tellurium, r²SCAN's split-off energies were typically 5% under the measured ones (in Carrier and Wei, arXiv:cond-mat/0403409), while its gaps are usually too narrow, and its spin splittings have had only one test against measurement (Sakano et al., arXiv:1205.3005)."}, "notes": ["The bands, and so the gap, were made self-consistent with spin–orbit coupling, with no atom moved.", "Coordinates of k are in the reciprocal axes of the conventional cell."], "caution": "The crystal's structure or ground state is in some doubt; see the notes after the results.", "values": {"r²SCAN_gap_without_the_coupling_eV": 1.08, "r²SCAN_gap_with_the_coupling_eV": 1.07, "valence_top_at": "zone-boundary point k = (0, 1, 0)", "conduction_bottom_at": "near k = (0, 0.04, 0.46)", "valence_spin_splitting_meV": 0, "valence_spin_splitting_coefficient_α_eV_Å": "under 0.05", "conduction_spin_splitting_meV": 2}, "structure": {"cell": {"a": 3.568, "b": 14.445, "c": 10.061}, "sites": [["Hf", "4a", 0, 0.1504, 0], ["Ge", "4a", 0, 0.2812, 0.2068], ["S", "4a", 0, 0.1166, 0.7383], ["S", "4a", 0, 0.2305, 0.4258], ["S", "4a", 0, 0.4076, 0.668], ["S", "4a", 0, 0.4793, 0.4879]], "relaxed_in": "r²SCAN+rVV10", "starting_structure": "a calculated one from the Open Quantum Materials Database"}, "ground_state": {"method": "r²SCAN+rVV10", "program": "dft", "energy_above_hull_meV_per_atom": 84, "magnetic_order": "none"}, "notes_on_the_results": {"notes": ["Without the coupling, neither edge is a threefold level that lies clear of the other bands, so no split-off energy is given.", "Spins at the valence edge: the band's two branches lie within 1 meV of each other. Near the zone-boundary point k = (0, 1, 0) they have no splitting that is linear in k, or one with a coefficient under 0.05 eV Å. The fit gives about 0.030, which is too small to be resolved here.", "Spins at the conduction edge: the band's two branches lie 2.1 meV apart. The edge lies 0.032 Å⁻¹ from the zone-boundary point k = (0, 0, 0.5), where time reversal makes them meet, and under 1 meV lower than the band there. At that point the level is fourfold, or nearly, so no one linear coefficient describes it.", "The remaining notes are on the crystal's structure and ground state.", "At its size, the gap in r²SCAN+rVV10 is typically 20 to 40% too narrow, by our tests, and can be under half the real one."]}, "run_times": {"this_property": ["r²SCAN single point, 2 runs (12 atoms): 14 s (40 k-points) and 39 s (180 k-points) on 4 vCPUs (AMD EPYC).", "r²SCAN single point with band energies, 2 runs (12 atoms, 40 k-points): 17 s (bands at 8 k-points) and 28 s (bands at 51 k-points) on 4 vCPUs (AMD EPYC).", "r²SCAN+SOC single point with band energies (12 atoms, 40 k-points, with a search for the band edges over many further k-points): 48 s on 16 vCPUs (AMD EPYC).", "Together these used 19 vCPU-minutes."]}}